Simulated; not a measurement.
{"formula": "VCo4Al5", "space_group": "P4/mmm", "property": "Bader charges", "method": {"name": "r²SCAN, with Bader's analysis of the density", "program": "our DFT code", "known_error": "In our tests on over 100 crystals, our DFT code's and VASP's mean charges of an element differed by 0.01 e in the median, and by about 0.3 e at most, in perchlorates, where our DFT code's match a calculation with all the electrons."}, "notes": ["Sites are numbered by element in the order of the structure's list, and are given only where an element's atoms differ by 0.05 e or more.", "A Bader charge is not an oxidation state: in a salt it's usually smaller, and in an alloy it also counts how the atoms share the space.", "Our own script averages the atoms' charges, and gives any maximum of the density on a bond between two like atoms of a non-metal or metalloid to those atoms.", "Electrons between the atoms, as in an electride, count as an atom's unless the density has a maximum there.", "The remaining notes are on the crystal's structure and ground state.", "r²SCAN puts the magnetic metals Cr, Fe and Co too low in energy beside many of their compounds, so one that has been made can seem unstable, most of all where that element is among its competing phases.", "r²SCAN can give a metal moments that are too large, or that the real one lacks, and can choose the wrong order."], "values": {"mean_charges_e": {"V": 0.21, "Co": -2.15, "Al": 1.68}, "charges_of_unlike_sites_e": {"Co1": -2.26, "Co2": -2.03, "Al1": 2.04, "Al2": 1.13, "Al3": 2.04}, "mean_basin_volumes_Å3": {"V": 14.3, "Co": 18.3, "Al": 6.6}}, "structure": {"cell": {"a": 2.784, "c": 15.548}, "sites": [["V", "1a", 0, 0, 0], ["Co", "2g", 0, 0, 0.2182], ["Co", "2g", 0, 0, 0.4063], ["Al", "1d", 0.5, 0.5, 0.5], ["Al", "2h", 0.5, 0.5, 0.1251], ["Al", "2h", 0.5, 0.5, 0.3123]], "relaxed_in": "r²SCAN", "starting_structure": "a calculated one from the Alexandria database"}, "ground_state": {"method": "r²SCAN", "program": "our DFT code", "energy_above_hull_meV_per_atom": 11, "magnetic_order": "antiferromagnetic"}, "run_times": {"this_property": ["Our DFT code, r²SCAN single point with Bader charges (20 atoms, 392 k-points, spin-polarised): 46 s on 16 vCPUs (AMD EPYC)."]}}